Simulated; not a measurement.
{"material": "amorphous Pb₄₂Ge₂₅Bi₂₁Nb₁₂ oxide", "nominal_atomic_percent": {"Bi": 8.28, "Ge": 9.86, "Nb": 4.73, "O": 60.55, "Pb": 16.57}, "how_its_cells_were_made": "The learned potential PET-MAD-S 1.6 cooled 6 melts of about 102 atoms (starting temperature 3600 to 4200 K) at 80 to 92 K/ps, with its pressure corrected to DFT's, to 45% of their starting temperature, and then to 300 K in a few ps. VASP, in r²SCAN+rVV10 without spin, then relaxed each glass's atoms and volume at 0 K. Springs kept the hot anions from pairing. So fast a quench leaves more disorder than a real glass has, and the composition may really crystallise or unmix.", "cells": 6, "density": {"method": "The volume that VASP's r²SCAN+rVV10 gave after the learned potential's quench.", "known_error": "It was 4% from the measured density (root mean square) in 45 oxide glasses and dense films.", "g_per_cm3": 7.08}, "thermal_conductivity": {"method": "Calculated by the harmonic theory of Allen and Feldman, in r²SCAN+rVV10 without spin, by our plane-wave PAW DFT code. That relaxed each cell's atoms again at its volume, to 0.003 eV/Å, and found its force constants by perturbation theory, at 500 eV and Γ. They were interpolated to 4×4×4 wavevectors, with the long-ranged forces of the Born charges. A mode's diffusivity sums its couplings to the others by the heat flux, and we gave that sum's delta function a Gaussian's standard deviation of 0.78 to 0.84 meV, which is four spacings of the lower half of the modes. The modes have Bose–Einstein statistics, and the structure is frozen at every temperature. Anharmonicity, the long free paths of sound waves, any electrons' heat and a film's interfaces are left out.", "known_error": "It usually reads low, and it failed its check on films. For about 55 bulk oxide glasses at room temperature, it gave a median 0.8 of the measured value, and 0.65 to 1.1 for eight in ten. About a quarter of those were measured as diffusivities, which we multiplied by our own heat capacities. For 19 oxide and nitride films the median was 0.8 too, but that range was 0.5 to 1.6, and it predicted the changes between one laboratory's films no better than assuming none. In–Zn and In–Ga–Zn oxides read 0.45 to 0.75, and no oxide of Hf or Zr could be checked. Other temperatures are nearly unchecked, and the cold values can be much lower still, as Si₃N₄'s was at 100 K.", "numerical_tests": "In tests on three to fourteen oxide cells each, other k-points, a higher cutoff or HSE06 moved the value at 300 K by under 2%. Twice the atoms moved Al₂O₃'s by 2%, and SiO₂'s by −1 ± 8%. VASP's force constants, with our own sum, agreed within 3% in two cells.", "at_300_k_w_per_m_k": 0.412, "its_standard_error_over_the_cells": 0.01, "by_cell_at_300_k_w_per_m_k": {"1": 0.396, "2": 0.409, "3": 0.422, "4": 0.411, "5": 0.376, "6": 0.46}, "thermal_diffusivity_at_300_k_mm2_per_s": 0.212, "by_temperature_w_per_m_k": {"100 K": 0.248, "150 K": 0.313, "200 K": 0.358, "250 K": 0.39, "300 K": 0.412, "400 K": 0.44, "500 K": 0.456, "600 K": 0.465}}, "minimum_thermal_conductivity": {"method": "Cahill and Pohl's formula, for comparison, with the speeds of sound from Voigt's averages of VASP's r²SCAN+rVV10 elastic constants. For those a learned potential proposed how the ions follow a strain.", "known_error": "For about 75 oxides and nitrides, the value at 300 K was a median 1.0 times the measured one, and 0.7 to 1.6 for eight in ten. Such cells' Young's moduli average about a fifth under the measured ones, so the speeds are probably a tenth low.", "longitudinal_and_transverse_speeds_km_per_s": [2.74, 1.45], "at_300_k_w_per_m_k": 0.46, "at_high_temperature_w_per_m_k": 0.47}, "thermodynamics": {"method": "Our harmonic sums over the same r²SCAN+rVV10 modes of our DFT code, at constant volume.", "known_error": "They weren't checked against measurements. They leave out anharmonicity, expansion, the glass transition and the configurational entropy.", "heat_capacity_j_per_g_k": {"100 K": 0.151, "150 K": 0.198, "200 K": 0.232, "250 K": 0.256, "300 K": 0.275, "400 K": 0.298, "500 K": 0.312, "600 K": 0.32}, "vibrational_entropy_at_300_k_j_per_k_and_mole_of_atoms": 27.6, "zero_point_energy_mev_per_atom": 57.1}, "vibrations": {"method": "Our sums over the same harmonic r²SCAN+rVV10 modes and Allen–Feldman diffusivities of our DFT code, with the cells pooled. A participation ratio is 1 where all atoms share a mode's energy equally.", "known_error": "They weren't checked against measurements. In four cells of various glasses, VASP's wavenumbers agreed within about 5 cm⁻¹ (root mean square). So small a cell describes the lowest band poorly, and overstates a localised mode's participation ratio.", "columns": ["per cent of the modes", "their mean diffusivity in mm²/s", "per cent of the conductivity at 300 K", "their mean participation ratio at Γ", "per cent of the infrared intensity at Γ, by the Born charges of every cell"], "by_wavenumber_per_cm": {"0 to 50": [8.6, 0.349, 17.5, 0.21, 0.5], "50 to 100": [14.8, 0.222, 19.0, 0.24, 2.1], "100 to 150": [11.0, 0.19, 11.9, 0.36, 4.9], "150 to 200": [8.5, 0.193, 9.1, 0.36, 4.2], "200 to 250": [7.5, 0.181, 7.3, 0.32, 4.8], "250 to 300": [7.2, 0.189, 7.0, 0.3, 7.1], "300 to 350": [7.2, 0.223, 7.7, 0.29, 11.3], "350 to 400": [5.8, 0.235, 6.2, 0.25, 8.0], "400 to 450": [4.9, 0.21, 4.3, 0.21, 6.7], "450 to 500": [3.8, 0.181, 2.7, 0.14, 6.0], "500 to 550": [2.4, 0.143, 1.2, 0.09, 4.8], "550 to 600": [2.3, 0.163, 1.2, 0.09, 6.8], "600 to 650": [1.9, 0.132, 0.7, 0.08, 5.2], "650 to 700": [3.2, 0.142, 1.2, 0.11, 8.9], "700 to 750": [4.2, 0.155, 1.5, 0.13, 9.8], "750 to 800": [3.5, 0.15, 1.1, 0.1, 5.5], "800 to 850": [2.1, 0.075, 0.3, 0.06, 2.2], "850 to 900": [0.9, 0.026, 0.0, 0.05, 0.7], "900 to 950": [0.2, 0.011, 0.0, 0.03, 0.3], "950 to 1000": [0.1, 0.01, 0.0, 0.01, 0.1]}}, "dielectric_response": {"method": "Perturbation theory in r²SCAN+rVV10 by our DFT code, on a shifted 2×2×2 mesh, with the ions' part from the harmonic modes at Γ. One soft mode can dominate that part in a cell, so these are medians over every cell.", "known_error": "These weren't themselves checked against measurements. In 356 oxide cells both constants were a median 2% above those of a method in VASP, whose static constant erred by about 25% against measured oxides. That one was 1.6 to 1.8 times too high for five of nine films with much La or Zr, and only 0.4 to 0.6 of the four highest measured constants, those of Nb₂O₅, SrTa₂O₆, LaLuO₃ and a bismuth borate.", "electronic_dielectric_constant": 4.49, "static_dielectric_constant": 20.9, "mean_born_charges_e": {"Bi": 3.86, "Ge": 3.53, "Nb": 5.42, "O": -2.34, "Pb": 3.03}}, "run_times": ["r²SCAN+rVV10 relaxation, perturbation theory with a field and Allen–Feldman sums in our DFT code, 6 runs (96 to 104 atoms): 694 to 1,102 s each on 16 vCPUs (AMD EPYC, Intel Xeon)."]}